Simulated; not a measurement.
{"formula": "KLiReF6", "space_group": "P-31c", "property": "magnetic ground state among collinear orders", "method": {"name": "r²SCAN", "program": "dft", "known_error": "On insulators without a U in our tests, it told rightly whether a magnet has a net moment or is an antiferromagnet in 124 of 135, missed measured ordered moments by 0.4 μB on average, and gave an order to 9 of 22 that really have none. Its competing phases and elements may have used any of our builds. Put on one zero, their energies agreed within 0.13 meV per atom in nine of ten, but about one magnetic run in fifty ended in another state."}, "notes": ["The moments are spins alone, and a site's is that within a sphere whose radius is about 0.4 of its atom's shortest bond. That holds only a third to three quarters of a 4d or 5d ion's spin.", "The values with spin–orbit coupling rest on a further run, with no atom moved and the spins started along c. All the others leave it out.", "This is the lowest state found from seven collinear starts.", "With spin–orbit coupling a gap in r²SCAN is usually too narrow, so it needn't be nearer the real one than the gap without.", "The magnetic orders were compared without spin–orbit coupling, which is strong on Re, and can change which is lowest."], "caution": "Some of these results are doubtful; see the notes after them.", "values": {"magnetic_order": "ferromagnetic", "kind_of_order_is_decided_in_this_method": false, "net_moment_μB_per_formula_unit": 3.0, "magnetisation_T": 0.25, "site_moments_μB": {"Re": 1.49, "F": 0.07}, "with_spin_orbit": {"sizes_of_spin_moments_μB": {"Re": 1.46}, "net_spin_moment_μB_per_formula_unit": 2.94}, "without_it_on_the_same_k_points": {"sizes_of_spin_moments_μB": {"Re": 1.49}, "net_spin_moment_μB_per_formula_unit": 3.0}}, "structure": {"cell": {"a": 5.279, "c": 11.569}, "sites": [["K", "2b", 0, 0, 0], ["Li", "2c", "1/3", "2/3", 0.25], ["Re", "2d", "2/3", "1/3", 0.25], ["F", "12i", 0.0113, 0.3693, 0.6566]], "relaxed_in": "r²SCAN", "starting_structure": "a calculated one from the Alexandria database"}, "ground_state": {"method": "r²SCAN", "program": "dft", "energy_above_hull_meV_per_atom": 20}, "notes_on_the_results": {"notes": ["The lowest orders that were compared lie within 1 meV per magnetic atom of each other, so in this method the crystal would order only below about 10 K, if at all, unless other pairs of spins couple more strongly.", "The magnetic order is undecided, since the lowest states are too close to rank with confidence. One of them has opposed spins and no net moment, and the values are for another.", "Without a U, the gap in r²SCAN of a compound with moments on an open d shell can be several times too narrow."]}}